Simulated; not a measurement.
{"formula": "CsCuZrS3", "space_group": "Cmcm", "property": "a calculation that gave no result", "of": "the paramagnet's gap, local moments and mass enhancement, from its d electrons' repulsion", "method": {"name": "DFT+DMFT, starting from the crystal as relaxed in r²SCAN", "program": "Quantum ESPRESSO 7.5", "settings": {"double_counting": "fixed", "kelvin": 600, "anion_u": true}, "in_general": "Dynamical mean-field theory solves open d shells' density–density repulsion by quantum Monte Carlo, without magnetic order, spin–orbit coupling or correlations between atoms. It starts from DFT, with a fixed U lowering anions' p levels. U is from linear response (±0.5 eV), and J 70% of the atom's. Gaps are mostly within 1 eV of measurement (Fe₂O₃'s is nearly doubled), γ within about threefold. Some Mott insulators stay metallic. Its bands are r²SCAN's, or PBEsol's if that loop fails, lets a d count run away or loses a high spin. In our tests its gaps on r²SCAN's and PBEsol's bands differed by up to about 0.8 eV, either way. On r²SCAN's its γ was lower in 9 of 10 metals, typically by 15%, and so further below measurement in 8. On r²SCAN's bands over a third of the high-spin oxides of Mn, Fe and Co didn't settle, and so got no values. On PBEsol's, the fluoride MnF₂'s gap is 2 to 4 eV too narrow. Quantum ESPRESSO gives the bands and U. TRIQS gives the orbitals and lattice sums, and w2dynamics the Monte Carlo, which TRIQS repeats. Our own scripts run the loop, fit the self-energy, and derive gaps, masses and γ."}, "notes": ["Its times may leave out other runs that it had begun."], "structure": {"cell": {"a": 3.786, "b": 15.514, "c": 9.86}, "sites": [["Cs", "4c", 0, 0.258, 0.25], ["Cu", "4c", 0, 0.5338, 0.25], ["Zr", "4a", 0, 0, 0], ["S", "4c", 0, 0.9459, 0.25], ["S", "8f", 0, 0.3901, 0.5521]], "relaxed_in": "r²SCAN", "starting_structure": "a calculated one from the Alexandria database"}, "notes_on_the_results": {"notes": ["In PBEsol without spin, the d shell of Cu has under 0.25 states in the nearest 1.5 eV of the filled bands or of the empty ones. That is this method's cut-off, so it finds no open shell to correlate."]}, "run_times": {"this_calculation": ["Quantum ESPRESSO, PBEsol ground state with its orbital projections (12 atoms): 62 s on 16 vCPUs (AMD EPYC)."]}}